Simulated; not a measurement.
{"formula": "Na6Si3OS8", "space_group": "P2_1/c", "property": "the gap in a hybrid whose share of exact exchange follows the crystal's screening", "method": {"name": "a dielectric-dependent hybrid, starting from the crystal as relaxed in r²SCAN", "program": "dft", "run_in": "DD-r²SCANH", "in_general": "DD-r²SCANH is r²SCAN with a share 1/ε∞ of exact exchange at every range. Elements beyond Ni bring spin–orbit coupling, except beside some lanthanides. Zero-point motion, narrowing wide gaps by up to 1 eV, is omitted. Allowing for both, over 39 solids (Riemelmoser et al., 2026, Nat. Commun. 17, 8323) its mean error was 0.1 eV for gaps under 4.5 eV and 0.4 above. HSE06 rivals it only below 2 eV. The DFT code gives the permittivity and the levels, and our own scripts find the band edges among them.", "caveats": ["This hybrid has no fitted number, but its authors chose r²SCAN as its base by agreement with measured band gaps, and this crystal may have been among those compared."]}, "notes": ["The DFT code calculated the crystal as relaxed in r²SCAN, with no atom moved, in the dielectric-dependent hybrid DD-r²SCANH, which here is r²SCAN with 29.2% exact exchange at every range."], "structure": {"cell": {"a": 6.798, "b": 14.33, "c": 17.489, "beta": 112.23}, "sites": [["Na", "4e", 0.0105, 0.0744, 0.0888], ["Na", "4e", 0.0712, 0.6521, 0.8626], ["Na", "4e", 0.1024, 0.1861, 0.3256], ["Na", "4e", 0.2739, 0.0622, 0.5277], ["Na", "4e", 0.3485, 0.5011, 0.2919], ["Na", "4e", 0.4592, 0.1726, 0.9869], ["Si", "4e", 0.1911, 0.6462, 0.6509], ["Si", "4e", 0.3043, 0.643, 0.1246], ["Si", "4e", 0.4884, 0.2321, 0.1754], ["O", "4e", 0.1874, 0.7417, 0.1295], ["S", "4e", 0.0869, 0.5381, 0.1229], ["S", "4e", 0.1026, 0.1164, 0.843], ["S", "4e", 0.2092, 0.2464, 0.072], ["S", "4e", 0.2464, 0.6757, 0.3417], ["S", "4e", 0.2863, 0.5622, 0.574], ["S", "4e", 0.4116, 0.141, 0.2603], ["S", "4e", 0.4179, 0.6357, 0.0301], ["S", "4e", 0.4365, 0.6289, 0.775]], "relaxed_in": "r²SCAN", "starting_structure": "a measured one from the Crystallography Open Database"}, "values": {"band_gap_by_DD-r²SCANH_in_eV": 5.89, "excess_of_the_least_direct_gap_over_the_band_gap_by_DD-r²SCANH_in_eV": 0.09, "electronic_permittivity_by_r²SCAN": 3.42}, "notes_on_the_results": {"notes": ["That share is the inverse of the electronic permittivity, which by perturbation theory in r²SCAN is 3.42, the mean of the principal values 3.26, 3.45 and 3.56.", "Band gap in DD-r²SCANH, without spin–orbit coupling: 5.89 eV, indirect, from the zone-boundary point k = (0.5, 0, 0) to Γ. The least direct gap is 5.99 eV, at Γ. Here k is in the reciprocal axes of the conventional cell."]}, "run_times": {"this_calculation": ["r²SCAN DFPT permittivity and Born charges with their ground state (72 atoms, 8 k-points, further k-points of its own for the field's response): 2.8 min on 16 vCPUs (Intel Xeon).", "r²SCAN-based global hybrid single point with band energies (72 atoms, 4 k-points, bands at 7 k-points): 60 min on 32 vCPUs (Intel Xeon).", "Together these used 33 vCPU-hours."]}}